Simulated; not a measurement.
{"title": "On ScF₃(100) at its fivefold site, one Sc atom takes 1 OiPr in exchange for the surface's halide", "sort": "ligand exchange", "process": "A model of a step in thermal atomic layer etching. Materials and reagents are varied systematically, so this pair needn't be a known or workable etch.", "surface": "ScF₃(100) at its fivefold site. The reacting atom is one of the top Sc atoms, chosen for its low coordination. It starts with 5 F as neighbours, of which no F is terminal.", "notation": "Each energy is that of its equation's right side less the left, so it's negative where energy is released. What isn't in square brackets is a gas. OiPr is isopropoxide.", "series": [{"series": "On fluorides and fluorinated surfaces, a metal atom takes 1 OiPr in exchange for the surface's halide", "what_changes": "the surface", "here": "ScF₃(100) at its fivefold site"}, {"series": "On ScF₃(100) at its fivefold site, one Sc atom takes 1 of an anionic ligand in exchange for the surface's halide", "what_changes": "the ligand", "here": "OiPr"}, {"series": "On ScF₃(100) at its fivefold site, one Sc atom takes one OiPr after another", "what_changes": "their number", "here": 1}], "method": {"slab": "The slab was cut from the crystal, at r²SCAN+rVV10's lattice, as a stoichiometric and nonpolar one whose ending the learned potential PET-MAD chose. Both its sides were relaxed in r²SCAN+rVV10 before its lowest atoms were held. For this record DFT relaxed all but the 35 held atoms of the slab's 120 (Sc₃₀F₉₀), in a periodic cell of 12.72 by 12.72 Å at 90° (1.62 nm²) that is 32.5 Å high.", "dft": "Plane-wave PAW DFT in our DFT code, with a cutoff of 570 eV (around which the plane waves fade out), the Γ point alone, Gaussian smearing of 0.02 eV and a dipole correction. Each gas is one molecule in a box, at the same cutoff. Structures were converged on r²SCAN+rVV10's own forces, to 0.03 eV/Å unless a doubt says otherwise, by our optimiser, in which a learned potential only chooses the next point. Each energy is then a single point with a search for lower electronic states, magnetic ones included. The values in HSE06-D3(BJ), rev-vdW-DF2, RPBE and ωB97M-V are such single points on r²SCAN+rVV10's structures, and not those methods' own minima or saddles. RPBE has no dispersion term, so can put a state that dispersion binds, as it does a large adsorbed molecule, far too high.", "search": "Each changed surface was searched with the potential PET-MAD-S 1.6, learned from r²SCAN without spin, with D3(BJ) added, in 144 to 528 relaxations from random starts, short hot dynamics, ligands placed anew and hops of anions. Only forms in which every ligand is whole and bonded to the reacting atom, and no other metal atom has moved by over 1.6 Å, were counted. Those counts include a deeper search, from new starts and with more moves of anions, for the surface without its Sc atom and 3 F. The vacancy was also searched without the limit on moves. More starts were then made from these states' forms and their relatives' (with other ligands, or more or fewer, on this slab or a like one), and most were first relaxed and ranked with a second learned potential. Such a start led DFT to the given form of [the surface with 1 OiPr on its Sc atom and 1 F fewer], [the surface without its Sc atom and 3 F] and [the surface without its Sc atom and 3 F, with its other metal atoms free to change sites]. This record's counts and times leave out that ranking, and the starts that weren't kept. Molecules' shapes and spins were searched with the learned potential OrbMol-v2. DFT relaxed the lowest one or few of each, and its own lowest is given. A lower form may exist.", "crystal": "The bulk crystal is ScF₃ in the space group Pm-3m, relaxed in r²SCAN+rVV10, with a 5×5×5 mesh of k-points."}, "known_errors": ["This sort missed our check against the temperatures at which chlorosilanes and TiCl₄ begin to etch fluoride powders, which tests only an order. Over 17 cases, the energy of an atom's whole removal from one flat face in r²SCAN+rVV10 put 28 of 38 like pairs (74%) in the measured order, where the mark was 75% and chance gives 50%. Those cases rest on seven slabs, and no other ligand or sort of surface was tested.", "A search with twice the effort and another seed led DFT to a form of one of the changed surfaces over 0.1 eV lower in 11 of 46 repeated cases (by up to 1.33 eV). Those repeats were made without any deeper search. On halides, slabs with 1.5 to 2.1 times the atoms changed 12 cases' energies by 0.076 eV on average (2.1% of their mean size), and by at most 0.22. VASP, on the same structures and where it found the same total moments, changed 26 cases' energies by 0.035 eV on average (1.3% of their mean size), and by at most 0.18. A finer k-mesh changed 24 cases' energies by 0.007 eV on average (0.2% of their mean size), and by at most 0.08.", "With two or more ligands on the atom, one search alone can miss a far lower form. ", "Molecules and crystals passed our check of the changes between like cases, against measured or tabulated enthalpies, which include the vibrations that these energies lack. r²SCAN+rVV10's mean errors, with their shares of the enthalpies' mean size, were 0.17 eV (5%) for 19 sublimations of halides, 0.10 eV (9%) for 13 gaseous dimers and adducts, 0.31 eV (33%) for 9 gas reactions that each exchange two to four F for Cl (half of it from InF₃ alone) and 0.33 eV (35%) for 4 reactions that form gaseous acetylacetonates. In the first two groups its values mostly lie above the enthalpies. On r²SCAN+rVV10's structures the four shares were 4, 8, 50 and 52% in HSE06-D3(BJ); 11, 10, 39 and 46% in rev-vdW-DF2; 43, 42, 41 and 53% in RPBE; 4, 5, 35 and 24% in ωB97M-V.", "Energies are electronic ones, extrapolated to no smearing, with no zero-point, thermal or entropy terms and no spin–orbit coupling. They hold for this slab and coverage, and the slab's size wasn't varied for this case.", "These are differences between minima. No barrier was calculated, nor any decomposition of the ligands, and each gas is the one written molecule, though some would condense or form larger ones."], "doubts": ["Some of these results are doubtful; see the notes after them."], "values": [{"quantity": "energy to take up the last ligand from its acid", "definition": "[the starting surface] + iPrOH → [the surface with 1 OiPr on its Sc atom and 1 F fewer] + HF", "eV": {"r²SCAN+rVV10": 0.11, "HSE06-D3(BJ)": 0.18, "rev-vdW-DF2": 0.18, "RPBE": 0.77, "ωB97M-V": 0.04}, "agreement": "The 4 methods with dispersion agree on the sign, and span 0.14 eV, or 127% of r²SCAN+rVV10's value. RPBE, without dispersion, has the same sign as r²SCAN+rVV10."}, {"quantity": "energy for the atom to leave with its ligands", "definition": "[the surface with 1 OiPr on its Sc atom and 1 F fewer] → [the surface without its Sc atom and 3 F] + ScF₂(OiPr)", "eV": {"r²SCAN+rVV10": 5.42, "HSE06-D3(BJ)": 5.79, "rev-vdW-DF2": 5.06, "RPBE": 4.32, "ωB97M-V": 5.52}, "agreement": "The 4 methods with dispersion agree on the sign, and span 0.73 eV, or 13% of r²SCAN+rVV10's value. RPBE, without dispersion, has the same sign as r²SCAN+rVV10."}, {"quantity": "energy for the atom to leave as its plain halide", "definition": "[the starting surface] → [the surface without its Sc atom and 3 F] + ScF₃", "eV": {"r²SCAN+rVV10": 5.04, "HSE06-D3(BJ)": 5.53, "rev-vdW-DF2": 4.78, "RPBE": 4.57, "ωB97M-V": 5.09}, "agreement": "The 4 methods with dispersion agree on the sign, and span 0.75 eV, or 15% of r²SCAN+rVV10's value. RPBE, without dispersion, has the same sign as r²SCAN+rVV10."}, {"quantity": "energy of the whole removal from this site", "definition": "[the starting surface] + iPrOH → [the surface without its Sc atom and 3 F] + ScF₂(OiPr) + HF", "eV": {"r²SCAN+rVV10": 5.53, "HSE06-D3(BJ)": 5.97, "rev-vdW-DF2": 5.24, "RPBE": 5.1, "ωB97M-V": 5.56}, "agreement": "The 4 methods with dispersion agree on the sign, and span 0.73 eV, or 13% of r²SCAN+rVV10's value. RPBE, without dispersion, has the same sign as r²SCAN+rVV10."}, {"quantity": "energy of the vacancy's healing", "definition": "[the surface without its Sc atom and 3 F] → [the surface without its Sc atom and 3 F, with its other metal atoms free to change sites]", "eV": {"r²SCAN+rVV10": -0.47, "HSE06-D3(BJ)": -0.46, "rev-vdW-DF2": -0.44, "ωB97M-V": -0.5}}, {"quantity": "energy of the whole removal from the bulk crystal", "definition": "[one Sc atom's share of the bulk crystal] + iPrOH → ScF₂(OiPr) + HF", "eV": {"r²SCAN+rVV10": 4.26, "HSE06-D3(BJ)": 4.14, "rev-vdW-DF2": 3.73, "RPBE": 3.01, "ωB97M-V": 4.26}, "agreement": "The 4 methods with dispersion agree on the sign, and span 0.53 eV, or 12% of r²SCAN+rVV10's value. RPBE, without dispersion, has the same sign as r²SCAN+rVV10."}], "notes": ["The energies of leaving and removal are to the vacancy at the atom's own site. Adding the energy of healing gives them once its neighbours have moved. The healed form includes a wider rearrangement of the slab."], "states": {"about": "All of these are r²SCAN+rVV10's, unless a key names another method. An atom's number is its place in the cell, and a bonded neighbour is any atom within about 1.3 times the sum of the covalent radii. A slab's gap and edges are those of the whole thin slab at its k-points, surface states and underside included, so they aren't the material's own. Where a molecule has no bound empty level, its LUMO is a state of its box. The dipole is the whole cell's, and is positive where its positive end is on top. Numbers differ from state to state. Positions are those of the reacting atom, its ligands and their bonded neighbours, or of the atoms around a vacancy, with the vacuum along +z.", "each": [{"state": "the starting surface", "formula": "Sc₃₀F₉₀", "bonded_neighbours_Å": {"Sc23": "F70 1.92, F97 1.98, F98 1.99, F99 1.99, F92 1.99"}, "bonds_that_tie_it_to_the_surface_Å": {"Sc23": [1.92, 1.98, 1.99, 1.99, 1.99]}, "bader_charges_e": {"Sc23": 2.27}, "gap_eV": {"r²SCAN+rVV10": 5.96, "HSE06-D3(BJ)": 7.66}, "band_edges_from_the_vacuum_eV": {"r²SCAN+rVV10": {"highest_filled": -10.08, "lowest_empty": -4.12}, "HSE06-D3(BJ)": {"highest_filled": -11.18, "lowest_empty": -3.52}}, "dipole_e_Å": 0.01, "positions_Å": "Sc23 8.91 1.27 15.91; F70 8.82 1.41 13.99; F92 10.78 0.63 16.08; F97 9.55 3.12 16.28; F98 7.06 1.87 16.30; F99 8.31 -0.61 16.11"}, {"state": "the surface with 1 OiPr on its Sc atom and 1 F fewer", "formula": "Sc₃₀C₃H₇OF₈₉", "other_starts_relaxed_by_dft_lie_higher_by_eV": [0.13, 0.18, 0.18, 0.23], "bonded_neighbours_Å": {"Sc23": "F70 2.01, F97 2.01, F99 2.01, F92 2.10, F98 2.11, O120 2.15"}, "bonds_that_tie_it_to_the_surface_Å": {"Sc23": [2.01, 2.01, 2.01, 2.1, 2.11]}, "ligands'_bonds_to_metal_atoms_Å": ["OiPr: O120–Sc23 2.15, O120–Sc30 2.06"], "rise_from_its_starting_place_Å": -0.02, "bader_charges_e": {"Sc23": 2.26, "O120": -1.23, "sum over the ligands": -0.63}, "gap_eV": {"r²SCAN+rVV10": 4.49, "HSE06-D3(BJ)": 5.94}, "band_edges_from_the_vacuum_eV": {"r²SCAN+rVV10": {"highest_filled": -7.75, "lowest_empty": -3.26}, "HSE06-D3(BJ)": {"highest_filled": -8.57, "lowest_empty": -2.63}}, "dipole_e_Å": 0.79, "positions_Å": "Sc23 9.22 1.16 15.88; Sc30 12.47 0.08 16.03; F70 8.69 1.43 13.97; F92 10.96 0.62 14.82; F97 9.71 3.10 16.08; F98 7.25 1.80 16.27; F99 8.41 -0.69 15.91; O120 10.84 0.60 17.18; C121 10.63 0.67 18.61; C122 9.18 1.05 18.85; C123 11.60 1.66 19.22; H124 10.81 -0.33 19.02; H125 8.98 2.06 18.46; H126 8.50 0.32 18.42; H127 8.96 1.09 19.92; H128 11.42 2.66 18.82; H129 11.48 1.70 20.30; H130 12.64 1.38 19.01"}, {"state": "iPrOH", "formula": "C₃H₈O", "bonded_neighbours_Å": {"H1": "O2 0.96"}, "bader_charges_e": {"H1": 0.55, "O2": -1.11}}, {"state": "HF", "formula": "HF", "bonded_neighbours_Å": {"H1": "F2 0.92"}, "bader_charges_e": {"H1": 0.72, "F2": -0.72}}, {"state": "the surface without its Sc atom and 3 F", "formula": "Sc₂₉F₈₇", "other_starts_relaxed_by_dft_lie_higher_by_eV": [0.4, 0.5, 0.62, 0.79], "bonded_neighbours_Å": {"Sc13": "F39 1.91, F69 2.00, F68 2.00, F70 2.00, F61 2.01", "Sc25": "F100 1.99, F109 2.03, F77 2.04, F90 2.04, F99 2.08, F101 2.21", "Sc23": "F97 2.00, F108 2.01, F95 2.02, F71 2.03, F92 2.11, F96 2.16", "Sc24": "F74 1.98, F98 2.00, F94 2.00, F108 2.13, F97 2.13, F99 2.14", "Sc28": "F86 2.00, F105 2.01, F106 2.03, F89 2.04, F109 2.11, F100 2.14", "F95": "Sc23 2.02, Sc22 2.11", "F90": "Sc25 2.04, Sc29 2.09"}, "gap_eV": {"r²SCAN+rVV10": 5.6, "HSE06-D3(BJ)": 7.32}, "dipole_e_Å": 0.18, "positions_Å": "Sc13 8.92 1.25 11.89; Sc23 7.74 -3.77 15.88; Sc24 6.18 -6.68 15.83; Sc25 3.96 2.60 15.89; Sc28 1.01 4.07 15.81; F90 2.55 1.25 15.30; F95 9.05 -5.18 15.27"}, {"state": "ScF₂(OiPr)", "formula": "ScC₃H₇OF₂", "bonded_neighbours_Å": {"Sc1": "O4 1.86, F3 1.86, F2 1.86"}, "bader_charges_e": {"Sc1": 2.12, "F2": -0.74, "F3": -0.74, "O4": -1.26}, "homo_lumo_gap_eV": {"r²SCAN+rVV10": 4.37, "HSE06-D3(BJ)": 5.34}, "positions_Å": "Sc1 8.36 7.46 10.61; F2 9.86 7.42 11.69; F3 6.95 6.30 10.93; O4 8.27 8.67 9.20; C5 8.14 9.59 8.14; C6 7.79 10.96 8.70; C7 7.09 9.10 7.16; H8 9.11 9.65 7.64; H9 8.55 11.29 9.42; H10 6.83 10.93 9.21; H11 7.73 11.70 7.90; H12 6.12 9.03 7.64; H13 7.36 8.11 6.78; H14 7.01 9.78 6.31"}, {"state": "ScF₃", "formula": "ScF₃", "bonded_neighbours_Å": {"Sc1": "F3 1.84, F4 1.84, F2 1.84"}, "bader_charges_e": {"Sc1": 2.16, "F4": -0.72}}, {"state": "the surface without its Sc atom and 3 F, with its other metal atoms free to change sites", "formula": "Sc₂₉F₈₇", "other_starts_relaxed_by_dft_lie_higher_by_eV": [0.77, 0.79, 0.99, 1.0, 1.0, 1.1, 1.26], "bonded_neighbours_Å": {"Sc29": "F69 1.92, F96 1.96, F97 2.02, F91 2.02, F95 2.12", "F95": "Sc22 2.11, Sc29 2.12", "F69": "Sc29 1.92, Sc13 2.10", "F97": "Sc29 2.02, Sc23 2.17", "F96": "Sc29 1.96, Sc25 2.12", "F91": "Sc29 2.02, Sc26 2.12", "Sc26": "F81 1.95, F103 2.03, F104 2.04, F98 2.08, F109 2.09, F91 2.12", "Sc21": "F63 1.96, F105 2.04, F93 2.07, F107 2.10, F108 2.10, F92 2.10"}, "gap_eV": {"r²SCAN+rVV10": 5.53, "HSE06-D3(BJ)": 7.13}, "dipole_e_Å": 1.14}]}, "notes_on_the_results": {"doubts": ["In the surface without its Sc atom and 3 F, 3 atoms that lay over 6 Å from the site have moved by over 0.9 Å, so its energy includes a wider rearrangement, and may depend on the cell.", "Against the bulk crystal the vacancy costs 1.28 eV in r²SCAN+rVV10 but 1.83 in HSE06-D3(BJ), so its form may be peculiar to the former."]}, "run_times": ["r²SCAN+rVV10 relaxation in our DFT code, with the learned potential PET-MAD choosing the steps, 20 runs (116 to 130 atoms): 44 to 262 s each on 16 vCPUs (AMD EPYC, AMD EPYC 9755, Intel Xeon, Intel Xeon Platinum 8259CL).", "r²SCAN+rVV10 single point in our DFT code, with a search for lower electronic states, 20 runs (116 to 130 atoms): 87 to 338 s each on 16 vCPUs (AMD EPYC, AMD EPYC 9755, Intel Xeon).", "search for low forms with the learned potential PET-MAD and D3(BJ), 3 runs (116 to 130 atoms): 1,313 to 2,608 s each on 16 vCPUs (AMD EPYC, Intel Xeon).", "search for low forms with the learned potential PET-MAD and D3(BJ), 3 runs (116 to 120 atoms): 1,536 to 3,007 s each on 32 vCPUs (AMD EPYC).", "rev-vdW-DF2 single point in our DFT code, with a search for lower electronic states, 4 runs (116 to 130 atoms): 55 to 161 s each on 16 vCPUs (AMD EPYC, AMD EPYC 9755).", "RPBE single point in our DFT code, with a search for lower electronic states, 4 runs (116 to 130 atoms): 38 to 120 s each on 16 vCPUs (AMD EPYC, AMD EPYC 9755).", "HSE06-D3(BJ) single point in our DFT code, with a search for lower electronic states, 4 runs (116 to 130 atoms): 18 to 27 s each on one H100.", "ωB97M-V single point in our DFT code, with a search for lower electronic states (120 atoms): 54 s on one H200.", "ωB97M-V single point in our DFT code, with a search for lower electronic states, 3 runs (116 to 130 atoms): 52 to 61 s each on one H100.", "search for a molecule's low forms with the learned potential OrbMol-v2, 4 runs (2 to 14 atoms): 13 to 35 s each on 8 vCPUs (AMD EPYC).", "r²SCAN+rVV10 relaxation of a molecule in our DFT code, with the learned potential OrbMol-v2 choosing the steps, 4 runs (2 to 14 atoms): 12 to 77 s each on 16 vCPUs (AMD EPYC, Intel Xeon).", "r²SCAN+rVV10 single point of a molecule in our DFT code, with a search for lower electronic states, 4 runs (2 to 14 atoms): 32 to 119 s each on 8 vCPUs (AMD EPYC).", "rev-vdW-DF2 single point of a molecule in our DFT code, with a search for lower electronic states, 4 runs (2 to 14 atoms): 18 to 99 s each on 8 vCPUs (AMD EPYC, Intel Xeon).", "RPBE single point of a molecule in our DFT code, with a search for lower electronic states, 4 runs (2 to 14 atoms): 9 to 59 s each on 8 vCPUs (AMD EPYC, Intel Xeon).", "HSE06-D3(BJ) single point of a molecule in our DFT code, with a search for lower electronic states, 3 runs (2 to 12 atoms): 19 to 32 s each on 8 vCPUs (AMD EPYC).", "a run of our DFT code that needed more memory (12 atoms): 41 s on 8 vCPUs (AMD EPYC).", "ωB97M-V single point of a molecule in our DFT code, with a search for lower electronic states (12 atoms): 16 s on one H200.", "ωB97M-V single point of a molecule in our DFT code, with a search for lower electronic states, 2 runs (2 to 4 atoms): 60 to 66 s each on 8 vCPUs (AMD EPYC).", "HSE06-D3(BJ) single point of a molecule in our DFT code, with a search for lower electronic states (14 atoms): 10 s on one H100.", "ωB97M-V single point of a molecule in our DFT code, with a search for lower electronic states (14 atoms): 19 s on one H100.", "r²SCAN+rVV10 single point of the bulk crystal in our DFT code, with a search for lower electronic states (4 atoms): 5 s on 16 vCPUs (AMD EPYC).", "rev-vdW-DF2 single point of the bulk crystal in our DFT code, with a search for lower electronic states (4 atoms): 4 s on 16 vCPUs (AMD EPYC).", "RPBE single point of the bulk crystal in our DFT code, with a search for lower electronic states (4 atoms): 5 s on 16 vCPUs (AMD EPYC).", "HSE06-D3(BJ) single point of the bulk crystal in our DFT code, with a search for lower electronic states (4 atoms): 13 s on one H200.", "ωB97M-V single point of the bulk crystal in our DFT code, with a search for lower electronic states (4 atoms): 16 s on one H200."]}